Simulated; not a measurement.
{"formula": "CuCr2S4", "space_group": "Fd-3m", "property": "surface energy and work function", "of": {"face": "(1 1 1)", "terminations": ["Cr, with Cu at 0.71 Å beneath it as cut", "Cu, with 3 S at 0.75 Å beneath it as cut"]}, "method": {"name": "r²SCAN on a slab", "program": "dft", "known_error": "In our r²SCAN tests on four faces of Fe and Ni, work functions were 0.25 to 1.0 eV too low, and Fe's mean surface energy matched measurement; other magnets' are untested."}, "notes": ["The slab was started in the crystal's magnetic order, and no other was tried at the face.", "The surface stress is rough: in our test on one face of a metal, it went from 0.8 to 1.9 N/m with the mesh and the thickness.", "The moments are sizes, for each element's outermost atoms, however deep those lie. Each is within a sphere whose radius is about 0.4 of its atom's shortest bond, so a change in that bond at the face changes the value by that alone.", "The cut breaks 7.2 Cr–S (2.39 Å) and 4.8 Cu–S (2.25 Å) bonds per nm², for the two new faces together.", "The slab's two sides differ, so its energy and stress are their means, and any pair of numbers is in the order of the terminations.", "The slab is bare and stoichiometric. A learned potential (PET-OMat) chose its cut and starting positions, from which r²SCAN relaxed it, with its middle held. A reconstruction may have been missed, and no other thickness was tried.", "The remaining notes are on the crystal's structure and ground state.", "Without a U, r²SCAN can turn an insulating sulfide or selenide with moments into a metal, as r²SCAN did GaV₄S₈ in our tests, though most such metals had no gap in HSE06 either.", "r²SCAN can give a metal moments that are too large, or that the real one lacks, and can choose the wrong order."], "values": {"mean_surface_energy_J_per_m2": 0.98, "work_function_eV": [3.77, 5.92], "mean_tensile_surface_stress_averaged_over_directions_N_per_m": -0.6, "outer_atoms_move_out_from_slab_middle_A": [{"Cr": -0.28}, {"Cu": -0.49}], "moment_within_spheres_of_topmost_atoms_μB": [{"Cr": 2.94}, {"Cr": 2.53}], "their_moment_within_spheres_in_the_crystal_μB": [{"Cr": 2.68}, {"Cr": 2.68}]}, "structure": {"origin_choice": 2, "cell": {"a": 9.837}, "sites": [["Cu", "8a", 0.125, 0.125, 0.125], ["Cr", "16d", 0.5, 0.5, 0.5], ["S", "32e", 0.2573, 0.2573, 0.2573]], "relaxed_in": "r²SCAN", "starting_structure": "a measured one from the Crystallography Open Database", "slab": {"atoms": 28, "thickness_A": 11.4, "surface_cell": {"a": 6.96, "b": 6.96, "gamma": 120.0}}}, "ground_state": {"method": "r²SCAN", "program": "dft", "energy_above_hull_meV_per_atom": 0, "magnetic_order": "ferromagnetic"}, "notes_on_the_results": {"notes": ["Another cut of this face gives 0.96 J/m²."]}, "run_times": {"this_property": ["The learned potential PET-OMat, first guess at the structure, which DFT may not use (14 atoms): 8 s on 4 vCPUs (AMD EPYC).", "The learned potential PET-OMat, screening and relaxations of candidate slabs, 4 runs: from 85 s (at most 96 atoms, 1 face) to 4.3 min (at most 96 atoms, 7 faces) on 16 vCPUs (AMD EPYC), summing to 11 min.", "r²SCAN relaxation in a fixed cell, 4 runs (spin-polarised, cell with vacuum): from 52 s (28 atoms, 36 k-points, 4 steps) to 2.0 min (56 atoms, 18 k-points, 5 steps) on 16 vCPUs (AMD EPYC), summing to 6.4 min.", "r²SCAN single point, 8 runs (spin-polarised): from 32 s (14 atoms, 768 k-points) to 2.7 min (42 atoms, 48 k-points, cell with vacuum) on 16 vCPUs (AMD EPYC), summing to 14 min.", "Together these used 8.2 vCPU-hours.", "These runs were for 4 cuts of its faces together."]}}